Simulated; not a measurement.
{"material": "GaN with Ca on 4.17% of the cation sites and Ta on 2.08% of the cation sites, stress-free", "wanted": "its permittivity, stiffness and piezoelectric constants", "series": ["GaN with 2 X on cation sites and 1 Ta on cation sites, in a cell of 48 formula units, stress-free: the element X changes", "GaN with 2 Ca on cation sites and 1 X on cation sites, in a cell of 48 formula units, stress-free: the element X changes", "GaN with 2n Ca on cation sites and n Ta on cation sites, in a cell of 48 formula units, stress-free: the number n changes"], "method": "Plane-wave PAW DFT in our DFT code, at 0 K, in a neutral periodic cell of 48 formula units, Ga45Ca2TaN48, with a smooth cutoff centred at 570 eV (510 in HSE06). Structures were searched with the learned potential PET-MAD, and relaxed on the forces of r²SCAN+rVV10. The cations are in one fixed quasi-random arrangement. The cell's a and c are relaxed, and it keeps its hexagonal shape. Values in r²SCAN, PBEsol, LDA and HSE06 are each relaxed again in that functional, on its own lattice. Gaps are between the last filled and the first empty level on four k-points that include Γ, after a search for lower electronic states. Optical permittivities and Born charges are by perturbation theory, on k-points that our DFT code refines. The ions' harmonic response, the stiffness and the Berry phases are by finite differences on a shifted 2×2×2 k-mesh, and in HSE06 on those four points.", "definitions": "Permittivities are relative and at fixed strain, stiffnesses are at fixed field, and piezoelectric constants are the proper ones. All are those of one domain, with no part from moving walls, hopping defects or a change of phase. Axis 3 is c, from a cation to the anion that it bonds along c, and the tensors are averaged about it. d33f = e33/C33 and e31f = e31 − e33·C13/C33 are a clamped film's, kt² = e33²/(e33² + ε₀·ε33·C33), and the sound speed is the longitudinal one at open circuit. The effective polar frequency is that at which one vibration with all the Born charges' strength would give the ions' part of the permittivity. The shifts are means along axis 3, for a field or a strain along it, and linearity is tested only there. Coordinations are Hoppe's effective ones.", "known_errors": ["Mean errors of r²SCAN+rVV10 against measurements at room temperature, with marks that were set beforehand: undoped wurtzites' stiffness, 5% on 15 values (mark 10%); undoped wurtzites' piezoelectric constants, 17% on 6 values (mark 20%); undoped wurtzites' static permittivity, 8% on 5 values (mark 15%); d33 in wurtzite alloys other than AlScN, 57% on 4 values (mark 30%), which misses; their gain in d33, 37% on 6 changes with doping (mark 50%); wurtzites' optical permittivity, 12% on 11 values (mark 10%) and 37% on 5 changes with doping (mark 50%), which misses.", "For GaN alone, the sizes were off by these amounts: static permittivity +0 to +1% (2 values); stiffness −2 to +5% (5 values); optical permittivity +1% (1 value).", "Most alloys' measured values are films' or resonators', and laboratories differ by up to about half, so that error may not all be the method's. Strained films, GaN's piezoelectric constants and hosts other than AlN, GaN and ZnO weren't checked against measurements.", "Against denser k-meshes, in three alloys, the semilocal permittivities, stiffnesses and e33 moved by 0.2% at most, and the shears' e by under 2%.", "In 8 polar cells VASP, along our DFT code's patterns of shifts, differed on average by 12.6% in the ions' part of ε33, 1.2% in e33 and 0.3% in C33.", "In 12 nitride alloys, the standard deviation between two or three quasi-random arrangements was 0 to 8% in e33, 1 to 12% in d33f and 0 to 5% in ε33."], "phases": {"wurtzite": {"static_permittivity_33": {"r²SCAN+rVV10": 11.09, "r²SCAN": 11.18, "PBEsol": 11.79, "LDA": 11.32, "HSE06": 10.81}, "static_permittivity_11": {"r²SCAN+rVV10": 9.93, "r²SCAN": 10.0, "PBEsol": 10.54, "LDA": 10.14, "HSE06": 9.63}, "optical_permittivity_33": {"r²SCAN+rVV10": 5.68, "r²SCAN": 5.67, "PBEsol": 6.2, "LDA": 6.01, "HSE06": 5.32}, "optical_permittivity_11": {"r²SCAN+rVV10": 5.51, "r²SCAN": 5.5, "PBEsol": 6.0, "LDA": 5.82, "HSE06": 5.17}, "e33_C_per_m2": {"r²SCAN+rVV10": 0.87, "r²SCAN": 0.8, "PBEsol": 0.83, "LDA": 0.9, "HSE06": 0.84}, "e31_C_per_m2": {"r²SCAN+rVV10": -0.44, "r²SCAN": -0.4, "PBEsol": -0.42, "LDA": -0.46, "HSE06": -0.41}, "e15_C_per_m2": {"r²SCAN+rVV10": -0.31, "r²SCAN": -0.28, "PBEsol": -0.29, "LDA": -0.32, "HSE06": -0.29}, "d33_pm_per_V": {"r²SCAN+rVV10": 3.4, "r²SCAN": 3.2, "PBEsol": 3.5, "LDA": 3.6, "HSE06": 3.3}, "d31_pm_per_V": {"r²SCAN+rVV10": -1.7, "r²SCAN": -1.6, "PBEsol": -1.7, "LDA": -1.8, "HSE06": -1.6}, "d15_pm_per_V": {"r²SCAN+rVV10": -3.5, "r²SCAN": -3.2, "PBEsol": -3.5, "LDA": -3.7, "HSE06": -3.1}, "d33f_pm_per_V": {"r²SCAN+rVV10": 2.43, "r²SCAN": 2.27, "PBEsol": 2.46, "LDA": 2.49, "HSE06": 2.37}, "e31f_C_per_m2": {"r²SCAN+rVV10": -0.69, "r²SCAN": -0.63, "PBEsol": -0.66, "LDA": -0.73, "HSE06": -0.65}, "thickness_coupling_kt2_percent": {"r²SCAN+rVV10": 2.1, "r²SCAN": 1.8, "PBEsol": 1.9, "LDA": 2.2, "HSE06": 2.0}, "C33_GPa": {"r²SCAN+rVV10": 356, "r²SCAN": 352, "PBEsol": 336, "LDA": 359, "HSE06": 355}, "C11_GPa": {"r²SCAN+rVV10": 335, "r²SCAN": 332, "PBEsol": 316, "LDA": 336, "HSE06": 338}, "C12_GPa": {"r²SCAN+rVV10": 134, "r²SCAN": 129, "PBEsol": 125, "LDA": 136, "HSE06": 130}, "C13_GPa": {"r²SCAN+rVV10": 104, "r²SCAN": 100, "PBEsol": 99, "LDA": 107, "HSE06": 102}, "C44_GPa": {"r²SCAN+rVV10": 88, "r²SCAN": 89, "PBEsol": 83, "LDA": 87, "HSE06": 92}, "sound_speed_along_c_km_per_s": {"r²SCAN+rVV10": 7.74, "r²SCAN": 7.71, "PBEsol": 7.53, "LDA": 7.69, "HSE06": 7.74}, "gap_eV": {"r²SCAN+rVV10": 2.16, "r²SCAN": 2.15, "PBEsol": 1.69, "LDA": 1.91, "HSE06": 3.06}, "lattice_constants_A": {"r²SCAN+rVV10": [3.208, 5.203], "r²SCAN": [3.215, 5.214], "PBEsol": [3.213, 5.213], "LDA": [3.182, 5.166], "HSE06": [3.216, 5.207]}, "what_explains_them_in_r²SCAN+rVV10": {"c_over_a": 1.622, "mean_u": 0.3777, "least_and_most_buckling_of_a_column_A": [0.48, 0.69], "volume_per_cation_site_A3": 23.18, "density_g_per_cm3": 6.076, "by_element": {"Ga": {"coordination": 4.0, "bond_A": 1.947, "bader_charge_e": 1.66, "born_charge_11_33_e": [2.66, 2.78], "shift_against_N_pm_per_MV_per_cm": 0.25, "shift_against_N_pm_per_percent_of_strain": 0.8}, "Ca": {"coordination": 4.0, "bond_A": 2.236, "bader_charge_e": 1.44, "born_charge_11_33_e": [2.16, 2.28], "shift_against_N_pm_per_MV_per_cm": 0.28, "shift_against_N_pm_per_percent_of_strain": 2.97}, "Ta": {"coordination": 4.0, "bond_A": 1.948, "bader_charge_e": 2.52, "born_charge_11_33_e": [3.64, 4.32], "shift_against_N_pm_per_MV_per_cm": 0.21, "shift_against_N_pm_per_percent_of_strain": 1.68}, "N": {"coordination": 3.9, "bond_A": 1.951, "bader_charge_e": -1.67, "born_charge_11_33_e": [-2.66, -2.8]}}, "effective_polar_frequency_11_33_per_cm": [541, 515], "ions'_part_of_the_permittivity_33": {"linear": 5.41, "between fields of ±1 MV/cm": 5.41}, "with_the_ions_clamped": {"e33_C_per_m2": -0.86, "C33_GPa": 438}, "ions'_part_of_e33_C_per_m2": {"linear": 1.73, "between strains of ±0.5%": 1.73}}}}, "changes": {"from": "GaN, stress-free", "the wurtzite phase's static permittivity along c": {"r²SCAN+rVV10": 0.55, "r²SCAN": 0.55, "PBEsol": 0.6, "LDA": 0.62, "HSE06": 0.53, "methods_agree_on_the_sign": "yes"}, "the wurtzite phase's e33, in C/m²": {"r²SCAN+rVV10": 0.08, "r²SCAN": 0.07, "PBEsol": 0.08, "LDA": 0.09, "HSE06": 0.07, "methods_agree_on_the_sign": "yes"}, "the wurtzite phase's d33 with its plane clamped, in pm/V": {"r²SCAN+rVV10": 0.47, "r²SCAN": 0.45, "PBEsol": 0.5, "LDA": 0.51, "HSE06": 0.45, "methods_agree_on_the_sign": "yes"}, "the wurtzite phase's thickness coupling kt², in %": {"r²SCAN+rVV10": 0.5, "r²SCAN": 0.4, "PBEsol": 0.4, "LDA": 0.5, "HSE06": 0.4, "methods_agree_on_the_sign": "yes"}, "the wurtzite phase's C33, in GPa": {"r²SCAN+rVV10": -48, "r²SCAN": -47, "PBEsol": -46, "LDA": -50, "HSE06": -46, "methods_agree_on_the_sign": "yes"}}, "r²SCAN+rVV10_structure_of_the_wurtzite_phase": {"cell_A": [[9.623, 0.0, 0.0], [0.0, 11.111, 0.0], [0.0, 0.0, 10.405]], "fractional_positions": {"Ga": "0.9996 0.0019 0.0003; 0.1658 0.2512 0.9982; 0.0013 0.1674 0.2506; 0.1648 0.4155 0.2509; 0.0006 0.9999 0.5002; 0.1667 0.2556 0.4994; 0.0005 0.1680 0.7487; 0.1649 0.4181 0.7490; 0.0003 0.4992 0.9989; 0.1657 0.7492 0.9997; 0.0052 0.6639 0.2530; 0.1631 0.9154 0.2496; 0.9977 0.4987 0.5028; 0.1625 0.7497 0.5013; 0.0003 0.6647 0.7487; 0.1632 0.9161 0.7559; 0.3324 0.0001 0.9989; 0.5012 0.2500 0.0033; 0.3311 0.1708 0.2469; 0.4950 0.4126 0.2536; 0.4997 0.2489 0.4967; 0.3325 0.1613 0.7534; 0.3331 0.4998 0.0037; 0.4978 0.7493 0.9934; 0.3271 0.6657 0.2526; 0.5019 0.9210 0.2495; 0.3280 0.5027 0.4989; 0.4981 0.7508 0.5027; 0.3280 0.6685 0.7480; 0.4998 0.9163 0.7541; 0.6679 0.0006 0.9994; 0.8331 0.2486 0.9981; 0.6680 0.1662 0.2507; 0.8396 0.4114 0.2515; 0.6693 0.9981 0.5009; 0.8335 0.2472 0.5007; 0.6657 0.1610 0.7475; 0.8354 0.4167 0.7494; 0.6673 0.4979 0.9973; 0.8362 0.7518 0.9936; 0.8356 0.9239 0.2531; 0.6728 0.4968 0.5016; 0.8394 0.7543 0.5029; 0.6708 0.6688 0.7483; 0.8362 0.9183 0.7499", "Ca": "0.3348 0.0046 0.4996; 0.4984 0.4131 0.7442", "Ta": "0.6677 0.6682 0.2480", "N": "0.9992 0.0020 0.1873; 0.1635 0.2517 0.1850; 0.0011 0.1671 0.4388; 0.1614 0.4210 0.4367; 0.0005 0.0021 0.6892; 0.1676 0.2504 0.6891; 0.9999 0.1671 0.9372; 0.1670 0.4179 0.9387; 0.9990 0.5004 0.1874; 0.1655 0.7483 0.1870; 0.9966 0.6632 0.4394; 0.1465 0.9057 0.4308; 0.9991 0.4988 0.6899; 0.1621 0.7528 0.6896; 0.9996 0.6657 0.9383; 0.1634 0.9154 0.9450; 0.3326 0.9997 0.1910; 0.5030 0.2489 0.1906; 0.3307 0.1928 0.4260; 0.5025 0.4214 0.4427; 0.3301 0.9941 0.7149; 0.4984 0.2224 0.6777; 0.3336 0.1685 0.9433; 0.5003 0.4174 0.9612; 0.3315 0.5005 0.1933; 0.4986 0.7474 0.1866; 0.3328 0.6697 0.4380; 0.5228 0.9043 0.4296; 0.3109 0.5120 0.6800; 0.5005 0.7487 0.6901; 0.3321 0.6663 0.9385; 0.5021 0.9155 0.9439; 0.6690 0.0003 0.1866; 0.8337 0.2490 0.1869; 0.6685 0.1647 0.4372; 0.8349 0.4130 0.4369; 0.6688 0.9942 0.6894; 0.8318 0.2494 0.6889; 0.6665 0.1661 0.9375; 0.8335 0.4159 0.9394; 0.6698 0.5011 0.1935; 0.8352 0.7516 0.1886; 0.6706 0.6657 0.4339; 0.8349 0.9176 0.4390; 0.6887 0.5118 0.6815; 0.8365 0.7532 0.6893; 0.6681 0.6667 0.9411; 0.8343 0.9173 0.9388"}}, "run_times": ["one phase's search with PET-MAD, and its r²SCAN+rVV10 relaxations in our DFT code, 2 runs (96 atoms): 137 to 148 s each on 8 vCPUs (AMD EPYC).", "r²SCAN+rVV10 relaxations and responses to fields and strains, for 1 phase, in our DFT code (96 atoms): 107 s on one H200.", "the phases relaxed again in r²SCAN, in our DFT code, with steps from PET-MAD (96 atoms): 60 s on 8 vCPUs (Intel Xeon).", "r²SCAN relaxations and responses to fields and strains, for 1 phase, in our DFT code (96 atoms): 72 s on one H200.", "the phases relaxed again in PBEsol, in our DFT code, with steps from PET-MAD (96 atoms): 32 s on 8 vCPUs (AMD EPYC).", "PBEsol relaxations and responses to fields and strains, for 1 phase, in our DFT code (96 atoms): 66 s on one H200.", "the phases relaxed again in LDA, in our DFT code, with steps from PET-MAD (96 atoms): 42 s on 8 vCPUs (AMD EPYC).", "LDA relaxations and responses to fields and strains, for 1 phase, in our DFT code (96 atoms): 53 s on one H200.", "HSE06 relaxations and responses to fields and strains, for 1 phase, in our DFT code (96 atoms): 188 s on one H200."]}